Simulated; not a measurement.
{"formula": "Ba3AlO5", "space_group": "I4/mcm", "property": "surface energy and work function", "of": {"face": "(1 0 1)", "terminations": ["O, with O at 0.13 Å and Ba at 1.09 Å beneath it as cut", "O, with Ba at 0.96 Å beneath it as cut"]}, "method": {"name": "r²SCAN on a slab", "program": "dft", "known_error": "In our r²SCAN tests on four faces of Fe and Ni, work functions were 0.25 to 1.0 eV too low, and Fe's mean surface energy matched measurement; other magnets' are untested."}, "notes": ["The slab was started in the crystal's magnetic order, and no other was tried at the face.", "The surface stress is rough: in our test on one face of a metal, it went from 0.8 to 1.9 N/m with the mesh and the thickness.", "The moments are sizes, for each element's outermost atoms, however deep those lie. Each is within a sphere whose radius is about 0.4 of its atom's shortest bond, so a change in that bond at the face changes the value by that alone.", "The cut parts a slightly buckled plane of atoms, and a face that ends in the whole plane can have very different values.", "The cut breaks 26.2 Ba–O (2.64 to 3.03 Å) bonds per nm², for the two new faces together.", "The slab's two sides differ, so its energy and stress are their means, and any pair of numbers is in the order of the terminations.", "The slab is bare and stoichiometric. A learned potential (PET-OMat) chose its cut and starting positions, from which r²SCAN relaxed it, with its middle held. A reconstruction may have been missed, and no other thickness was tried.", "The remaining notes are on the crystal's structure and ground state.", "Without a U, r²SCAN can turn an insulating oxide or halide with moments into a metal.", "r²SCAN can give a metal moments that are too large, or that the real one lacks, and can choose the wrong order."], "caution": "Some of these results are doubtful; see the notes after them.", "structure": {"cell": {"a": 7.23, "c": 11.661}, "sites": [["Ba", "4a", 0, 0, 0.25], ["Ba", "8h", 0.1769, 0.6769, 0], ["Al", "4b", 0, 0.5, 0.25], ["O", "4c", 0, 0, 0], ["O", "16l", 0.1345, 0.6345, 0.3449]], "relaxed_in": "r²SCAN", "starting_structure": "a calculated one from the Alexandria database", "slab": {"atoms": 36, "thickness_A": 12.3, "surface_cell": {"a": 7.23, "b": 7.75, "gamma": 117.8}}}, "values": {"mean_surface_energy_J_per_m2": 0.64, "work_function_eV": [5.26, 3.97], "mean_tensile_surface_stress_averaged_over_directions_N_per_m": 0.3, "outer_atoms_move_out_from_slab_middle_A": [{"O": -0.17}, {"O": -0.52}], "moment_within_spheres_of_topmost_atoms_μB": [{"O": 0.87}, {"O": 0.38}], "their_moment_within_spheres_in_the_crystal_μB": [{"O": 0.43}, {"O": 0.13}]}, "ground_state": {"method": "r²SCAN", "program": "dft", "energy_above_hull_meV_per_atom": 55, "magnetic_order": "ferromagnetic"}, "notes_on_the_results": {"notes": ["Relaxing moves O atoms by up to 1.1 Å, so the values are of a face that has rearranged, and may no longer end as it was cut."]}, "run_times": {"this_property": ["The learned potential PET-OMat, first guess at the structure, which DFT may not use (18 atoms): 10 s on 4 vCPUs (AMD EPYC).", "The learned potential PET-OMat, screening and relaxations of candidate slabs, 3 runs (at most 96 atoms): from 59 s (1 face) to 9.9 min (13 faces) on 16 vCPUs (AMD EPYC), summing to 12 min.", "r²SCAN relaxation in a fixed cell, 5 runs (25 k-points, spin-polarised, cell with vacuum): from 34 s (36 atoms, 5 steps) to 3.9 min (36 atoms, 8 steps) on 16 vCPUs (AMD EPYC), summing to 11 min.", "r²SCAN single point, 8 runs (spin-polarised): from 49 s (18 atoms, 637 k-points) to 5.7 min (36 atoms, 56 k-points, cell with vacuum) on 16 vCPUs (AMD EPYC), summing to 17 min.", "Together these used 11 vCPU-hours.", "These runs were for 5 cuts of its faces together."]}}